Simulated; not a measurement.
{"formula": "AlNbO4", "space_group": "C2/m", "property": "point defect", "of": {"defect": "Al vacancy"}, "method": {"name": "HSE06 supercell at one k-point, with the atoms held where r²SCAN left them after a search in PBEsol, and corrected for its size", "program": "VASP 6.6.1, with our DFT code for the band gap and the permittivities, and pydefect 0.10.1 for the correction", "known_error": "This sort of defect wasn't checked systematically, but donors' levels deeper than 0.1 eV were 0.3 eV from measured ones on average, and anion vacancies' 0.5 eV; it binds localised holes less deeply than our study in r²SCAN, by up to 2 eV in the widest gaps."}, "notes": ["Charges from +3 to −3 were calculated, in a supercell of 96 atoms whose images lie 9.9 Å apart. There, at one mean-value k-point, away from Γ, VASP relaxed 66 defect structures with PBEsol, and then, with r²SCAN, the best at each charge that the defect held. A relaxation stops, often at its first step in the second functional, once it is predicted to gain under 4 meV more in the first or 8 meV in the second, and that gain is counted. One that runs out of steps may have up to 50 meV left. The size correction (after Kumagai and Oba) uses a static permittivity of 9.6 to 15.5 by axis.", "At a charge of −1 or above, the vacancy's holes can bond the anions around it in many ways. So further starting structures brought those anions together, or moved one towards the empty site. The most promising new structures, if any, were also relaxed in r²SCAN, and count where it finds them clearly lower. A still lower one isn't ruled out.", "Only the nearest neighbours are listed, so longer bonds may be left out.", "In such a compound of Nb, HSE06's gap may be too wide as well as too narrow, and the levels' depths err with it.", "The remaining notes are on the crystal's structure and ground state.", "In a wide-gap oxide of Ti, V, Nb, Ta, Mo or W, the gap in r²SCAN is typically 0 to 15% below the measured edge of absorption, by our tests."], "caution": "Some of these results are doubtful; see the notes after them.", "structure": {"cell": {"a": 12.135, "b": 3.766, "c": 6.482, "beta": 107.77}, "sites": [["Al", "4i", 0.2021, 0, 0.3235], ["Nb", "4i", 0.1047, 0, 0.7369], ["O", "4i", 0.0572, 0, 0.3624], ["O", "4i", 0.1409, 0, 0.0265], ["O", "4i", 0.2631, 0, 0.6418], ["O", "4i", 0.3575, 0, 0.2964]], "relaxed_in": "r²SCAN", "starting_structure": "a calculated one from the Materials Project"}, "values": {"host_band_gap_eV": 5.12, "stable_charges": [2, 1, -1, -3], "further_charges_may_be_stable": true, "transition_levels": [{"charges": "+2/+1", "above_valence_band_eV": 1.09, "below_conduction_band_eV": 4.03}, {"charges": "+1/-1", "above_valence_band_eV": 1.91, "below_conduction_band_eV": 3.2}, {"charges": "-1/-3", "above_valence_band_eV": 2.18, "below_conduction_band_eV": 2.94}]}, "ground_state": {"method": "r²SCAN", "program": "our DFT code", "energy_above_hull_meV_per_atom": 0, "magnetic_order": "none"}, "notes_on_the_results": {"notes": ["VASP then ran HSE06 on seven of the defect's structures and on the perfect cell, with the atoms held. Those are the states that were stable in r²SCAN or might become so, and the hybrid hasn't tested any other charge. The valence-band top is the perfect cell's highest level, moved by r²SCAN's step from its k-point to the true top, and the gap of 5.1 eV is HSE06's by our DFT code.", "As the Fermi level rises through the gap, the defect's charge goes from +2 to +1, then −1, then −3. (+2/+1) lies 1.09 eV above the valence-band top and 4.03 eV below the conduction-band bottom. (+1/−1) lies 1.91 eV above the valence-band top and 3.20 eV below the conduction-band bottom. It takes more than one electron at once (negative U), and there the charge 0 lies 0.27 eV higher. (−1/−3) lies 2.18 eV above the valence-band top and 2.94 eV below the conduction-band bottom. It takes more than one electron at once, but there the charge −2 lies 0.06 eV higher, so near that a negative U isn't shown.", "Counting from the valence-band top, the study from r²SCAN's energies, in the same gap, has (+2/+1) at 1.26 eV; (+1/−1) at 1.82 eV; (−1/−2) unsettled at 1.85 eV; (−2/−3) at 2.42 eV. That study's energy at a charge of −2 isn't plain r²SCAN's, whose self-interaction tends to spread a carrier. The trapped hole's energy is taken from its orbital, as calculated in the same structure without that carrier.", "At a charge of −3, its 6 nearest O (at first 1.84 to 1.97 Å away) move by 0.1 to 0.3 Å outwards. At a charge of −1, its 6 nearest O (at first 1.84 to 1.97 Å away) move by up to 0.3 Å outwards and 0.2 Å inwards, and two O have formed a bond of 1.40 Å. At a charge of +1, one O atom nearby moves 1.7 Å, and then has 2 O at 1.43 to 1.46 Å. At a charge of +2, with one unpaired electron and 78% of the atoms' spin on two O, one O atom nearby moves 2.1 Å, into the empty site, and then has 2 O at 1.34 to 1.41 Å.", "At a charge of +2, HSE06 leaves a force of 2.3 eV/Å, net of any in the perfect cell, on an atom, so that state might gain up to some tenths of an eV by relaxing. With self-interaction taken out, the study in r²SCAN traps a hole 2.42 eV from the valence-band top, at a charge of −2. Methods can differ by half an eV or more on such a carrier, even on one structure.", "The study in r²SCAN has these doubts, which the hybrid hasn't tested. With the Fermi level at the valence-band top, Nb on Al's site and a distant vacancy of Nb together cost 3.0 eV less, so there this vacancy may turn into such a pair."]}, "run_times": {"this_property": ["Our DFT code, r²SCAN single point (12 atoms, 72 k-points): 6 s on 4 vCPUs (AMD EPYC).", "Our DFT code, HSE06 single point with band energies (12 atoms, 36 k-points, bands at 6 k-points): 28 s on 16 vCPUs (AMD EPYC).", "Our DFT code, r²SCAN single point with band energies (12 atoms, 128 k-points, bands at 4 k-points): 8 s on 4 vCPUs (AMD EPYC).", "Our DFT code, r²SCAN DFPT Γ-point phonons, permittivity and Born charges with their ground state (12 atoms, 72 k-points, further k-points of its own for the field's response): 14 s on 16 vCPUs (AMD EPYC).", "pydefect, finite-size charge corrections, 86 runs: 2 to 5 s each on 4 vCPUs, summing to 3.4 min.", "Its runs, timed or not, include those on the perfect crystal, and the semilocal search for the defect's structures."]}}